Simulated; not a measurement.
{"formula": "Na2USe4", "space_group": "Cmmm", "property": "effective masses", "method": {"name": "r²SCAN+rVV10 without spin–orbit coupling or phonons, as the bare bands' conductivity masses, averaged over each edge's carriers at 300 K", "program": "The DFT code and BoltzTraP2 26.3.1"}, "notes": ["A carrier's mass is the harmonic mean over directions.", "The distance to the next band is the least at one k-point, among the states within 0.1 eV of the edge.", "Values are capped at 50 mₑ. A heavier mass is only rough, and the interpolation's noise can make it far too light.", "In reality an actinide's 5f bands are much changed by spin–orbit coupling and by correlation, which are left out, so the figures for any edge that is made of them are only a rough guide.", "Coordinates of k are in the reciprocal axes of the conventional cell.", "The remaining notes are on the crystal's structure and ground state.", "The ground state's two gaps alone don't show whether spin–orbit coupling has inverted the bands.", "With spin–orbit coupling a gap in r²SCAN+rVV10 is usually too narrow, unless the bands are inverted, so it needn't be nearer the real one than the gap without."], "caution": "Some of these results are doubtful; see the notes after them.", "values": {"electron_mass_mₑ": 3.3, "electron_masses_by_direction_mₑ": {"along c": 1.1, "along a": "over 50", "along b": "over 50"}, "electron_density_of_states_mass_mₑ": 10, "effective_density_of_conduction_states_at_300_K_per_cm3": 8.2e+20, "conduction_bottom_at": "zone-boundary point k = (0.5, 0.5, 0.5)", "distance_to_the_next_conduction_band_eV": 0.05, "hole_mass_mₑ": 1.6, "hole_masses_by_direction_mₑ": {"along c": 1.1, "along a": 1.6, "along b": 3.0}, "hole_density_of_states_mass_mₑ": 1.7, "effective_density_of_valence_states_at_300_K_per_cm3": 5.5e+19, "valence_top_at": "zone-boundary point k = (0, 1, 0)", "distance_to_the_next_valence_band_eV": 0.52}, "structure": {"cell": {"a": 8.166, "b": 11.856, "c": 4.182}, "sites": [["Na", "4e", 0.25, 0.25, 0], ["U", "2c", 0.5, 0, 0.5], ["Se", "4g", 0.2819, 0, 0], ["Se", "4j", 0, 0.2802, 0.5]], "relaxed_in": "r²SCAN+rVV10", "starting_structure": "a calculated one from the Alexandria database"}, "ground_state": {"method": "r²SCAN+rVV10", "program": "dft", "energy_above_hull_meV_per_atom": 132, "magnetic_order": "none"}, "notes_on_the_results": {"notes": ["Electrons, whose edge lies at the zone-boundary point k = (0.5, 0.5, 0.5): 1.11 mₑ along c, 90 along a and 490 along b, with a harmonic mean of 3.28. Their density-of-states mass, with all bands and valleys, is 10.2 mₑ. At the edge's own wavevector, the next band lies 0.16 eV higher. Among the states within 0.1 eV of the edge, that vertical distance falls to about 0.05 eV.", "The remaining notes are on the crystal's structure and ground state.", "At its size, the gap in r²SCAN+rVV10 is typically 20 to 40% too narrow, by our tests, and can be under half the real one."], "on_the_method": {"known_error": "We have no test on bands as narrow as its electrons', whose masses depend strongly on the functional, and whose real carriers often hop as small polarons."}}, "run_times": {"this_property": ["r²SCAN+rVV10 single point with band energies (7 atoms, 120 k-points, bands at 54 k-points): 22 s on 4 vCPUs (Intel Xeon).", "r²SCAN+rVV10 single point with band energies, 4 runs (7 atoms, 120 k-points): from 5 s (bands at 253 k-points) to 14 s (bands at 320 k-points) on 16 vCPUs, summing to 37 s.", "BoltzTraP2, band interpolation and Boltzmann transport (7 atoms, 6 bands, 550 irreducible k-points): 5 s on 4 vCPUs (AMD EPYC).", "Together these used 12 vCPU-minutes."]}}